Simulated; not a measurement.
{"formula": "HfNbFe2", "space_group": "P4/mmm", "property": "orbital make-up of the electronic states", "method": {"name": "r²SCAN, with Löwdin's projections of the states", "program": "our DFT code", "known_error": "In our tests on 61 crystals, our DFT code and VASP agreed within 0.05 eV on a centre and 1 point on a share nine times in ten, but another choice of orbitals often changes a share by 10 to 60% of itself, and typically moves a centre by 0.1 eV, or by 0.3 for an early metal's d and 0.7 for a metal's p."}, "notes": ["Our DFT code projects the states on free atoms' orbitals, made orthogonal by Löwdin's method, and our own script averages over energy, so counts and shares are approximate.", "A shell's centre is the mean energy of the middle 80% of its filled states, over all its element's atoms, and its marks are the means around their 10% and 90% points. Its count includes its share of the bonds, so a formally empty shell has one too.", "Energies are from the Fermi level, and states are counted down to −12 eV, or −17 for Hf 5d and Nb 4d. A shell may have gaps between its marks, so its centre is a mean and needn't be a level. Weight in a distant band can pull a mark far out, and the centre too.", "Densities of states are of both spins, and are converged to about 5%, except beside narrow peaks and in dips. Those at the Fermi level are averaged over about 0.1 eV, so beside a steep edge they take in its tail.", "The rest of the states lies in shells that aren't named, such as most elements' outer s, or in no orbital, as between the atoms. Most metals' empty p shells aren't projected on, so their neighbours' counts and shares take in part of that weight.", "These states are calculated without spin–orbit coupling, which would split Hf 5d.", "The remaining notes are on the crystal's structure and ground state.", "r²SCAN puts the magnetic metals Cr, Fe and Co too low in energy beside many of their compounds, so one that has been made can seem unstable, most of all where that element is among its competing phases.", "r²SCAN can give a metal moments that are too large, or that the real one lacks, and can choose the wrong order."], "caution": "The crystal's structure or ground state is in some doubt; see the notes after the results.", "values": {"filled_shells": {"Hf 5d": {"electrons_per_atom": 3.2, "centre_eV": -2.45, "lower_mark_eV": -4.3, "upper_mark_eV": -0.8}, "Nb 4d": {"electrons_per_atom": 4.3, "centre_eV": -2.67, "lower_mark_eV": -4.4, "upper_mark_eV": -0.9}, "Fe 3d": {"electrons_per_atom": 6.9, "centre_eV": -1.99, "lower_mark_eV": -3.6, "upper_mark_eV": -0.8}}, "states_at_the_fermi_level_per_eV_per_atom": 0.68, "mean_states_per_eV_per_atom_in_ranges_from_the_fermi_level": {"−1.5 to 0 eV": 1.15, "−0.3 to 0 eV": 0.55, "0 to 0.3 eV": 0.82, "0 to 1.5 eV": 0.76}, "shares_at_the_fermi_level_percent": {"Fe 3d": 39, "Nb 4d": 29, "Hf 5d": 17, "the rest": 14}, "states_at_the_fermi_level_per_eV_per_atom_of_its_element": {"Hf 5d": 0.47, "Nb 4d": 0.8, "Fe 3d": 0.53}}, "structure": {"cell": {"a": 3.09, "c": 6.297}, "sites": [["Hf", "1a", 0, 0, 0], ["Nb", "1b", 0, 0, 0.5], ["Fe", "2h", 0.5, 0.5, 0.2629]], "relaxed_in": "r²SCAN", "starting_structure": "a calculated one from the Alexandria database"}, "ground_state": {"method": "r²SCAN", "program": "our DFT code", "energy_above_hull_meV_per_atom": 156, "magnetic_order": "antiferromagnetic"}, "notes_on_the_results": {"notes": ["Within 1.5 eV of the Fermi level the density of states, per eV and atom and averaged over about 0.1 eV, is highest (2.19) at the lower end of that range. Within 1.5 eV of the Fermi level it is lowest (0.50) at −0.30 eV.", "The remaining notes are on the crystal's structure and ground state.", "In its magnetic order, a distortion strains the crystal by up to 1.2%, which is averaged out in the structure that is given."]}, "run_times": {"this_property": ["Our DFT code, r²SCAN single point with density of states (8 atoms, 396 k-points, 2,541-point k-mesh for the density of states, spin-polarised): 77 s on 16 vCPUs (Intel Xeon)."]}}